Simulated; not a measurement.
{"formula": "SrBi2O4", "space_group": "I4_1", "property": "Raman spectrum", "method": {"name": "harmonic modes at Γ, from force constants, Born charges and Raman tensors by perturbation theory in r²SCAN, with Placzek's formula for a powder's areas at 532 nm and 300 K, off resonance", "program": "The DFT code, with our own scripts for the modes, their symmetries and their areas", "known_error": "In our tests on 40 insulators, half of 110 measured Raman lines were met within 1.4%, and nine in ten within 7%; the line of largest area was the one that is measured strongest in 8 of 10 crystals (whose spectra we took from memory), and no efficiency was set against a measured one."}, "notes": ["Strongest means of largest area. Widths aren't calculated, and a narrow line may stand taller.", "Only a few kinds of bond are examined in naming a mode's motion, so it may also stretch others.", "The vibrations are calculated without spin–orbit coupling, which can shift them with such heavy atoms.", "Stability away from Γ wasn't calculated.", "The remaining notes are on the crystal's structure and ground state.", "With spin–orbit coupling a gap in r²SCAN is usually too narrow, so it needn't be nearer the real one than the gap without."], "caution": "Some of these results are doubtful; see the notes after them.", "structure": {"cell": {"a": 6.901, "c": 11.013}, "sites": [["Sr", "4a", 0, 0, 0], ["Bi", "8b", 0.0454, 0.2527, 0.621], ["O", "8b", -0.0065, 0.295, 0.862], ["O", "8b", 0.142, 0.3278, 0.4376]], "relaxed_in": "r²SCAN", "starting_structure": "a calculated one from the Alexandria database"}, "values": {"lines_allowed_by_symmetry": 29, "strongest_line_cm-1": 503, "strongest_line_percent_of_area": 28, "strongest_line_efficiency_1e-9_per_cm_per_sr": 690, "total_efficiency_1e-9_per_cm_per_sr": 2500, "lines": [{"frequency_cm-1": 54, "symmetry": "E", "area_percent_of_strongest": 14, "kinetic_energy_and_motion": "Bi 83%"}, {"frequency_cm-1": 57, "symmetry": "B", "area_percent_of_strongest": 24, "kinetic_energy_and_motion": "Bi 93%"}, {"frequency_cm-1": 71, "symmetry": "A", "area_percent_of_strongest": "<1", "kinetic_energy_and_motion": "Bi 72%, O 26%"}, {"frequency_cm-1": 82, "symmetry": "E", "area_percent_of_strongest": 3, "kinetic_energy_and_motion": "Sr 52%, Bi 39%"}, {"frequency_cm-1": 86, "symmetry": "B", "area_percent_of_strongest": 3, "kinetic_energy_and_motion": "Bi 82%"}, {"frequency_cm-1": 99, "symmetry": "B", "area_percent_of_strongest": 6, "kinetic_energy_and_motion": "Sr 47%, O 44%"}, {"frequency_cm-1": 101, "symmetry": "E", "area_percent_of_strongest": 12, "kinetic_energy_and_motion": "Sr 61%, Bi 22%, O 17%"}, {"frequency_cm-1": 104, "symmetry": "A", "area_percent_of_strongest": 15, "kinetic_energy_and_motion": "Sr 48%, Bi 47%"}, {"frequency_cm-1": 131, "symmetry": "E", "area_percent_of_strongest": 3, "kinetic_energy_and_motion": "O 46%, Sr 33%, Bi 21%"}, {"frequency_cm-1": 144, "symmetry": "E", "area_percent_of_strongest": 8, "kinetic_energy_and_motion": "O 44%, Bi 39%, Sr 17%"}, {"frequency_cm-1": 155, "symmetry": "A", "area_percent_of_strongest": 22, "kinetic_energy_and_motion": "Bi 63%, Sr 33%"}, {"frequency_cm-1": 166, "symmetry": "B", "area_percent_of_strongest": 10, "kinetic_energy_and_motion": "Bi 56%, Sr 28%, O 16%"}, {"frequency_cm-1": 172, "symmetry": "A", "area_percent_of_strongest": 60, "kinetic_energy_and_motion": "O 76%, Bi 23%"}, {"frequency_cm-1": 190, "symmetry": "B", "area_percent_of_strongest": 18, "kinetic_energy_and_motion": "O 47%, Bi 36%, Sr 17%"}, {"frequency_cm-1": 203, "symmetry": "E", "area_percent_of_strongest": 6, "kinetic_energy_and_motion": "O 88%"}, {"frequency_cm-1": 216, "symmetry": "A", "area_percent_of_strongest": 10, "kinetic_energy_and_motion": "O 89%"}, {"frequency_cm-1": 253, "symmetry": "B", "area_percent_of_strongest": 3, "kinetic_energy_and_motion": "O 83%, Bi 17%"}, {"frequency_cm-1": 296, "symmetry": "E", "area_percent_of_strongest": 5, "kinetic_energy_and_motion": "O 90%; stretches Bi–O"}, {"frequency_cm-1": 360, "symmetry": "A", "area_percent_of_strongest": 4, "kinetic_energy_and_motion": "O 97%; stretches Bi–O"}, {"frequency_cm-1": 373, "symmetry": "E", "area_percent_of_strongest": 2, "kinetic_energy_and_motion": "O 97%; stretches Bi–O"}, {"frequency_cm-1": 390, "symmetry": "B", "area_percent_of_strongest": 2, "kinetic_energy_and_motion": "O 100%; stretches Bi–O"}, {"frequency_cm-1": 422, "symmetry": "A", "area_percent_of_strongest": 1, "kinetic_energy_and_motion": "O 98%; stretches Bi–O"}, {"frequency_cm-1": 430, "symmetry": "E", "area_percent_of_strongest": "<1", "kinetic_energy_and_motion": "O 94%; stretches Bi–O"}, {"frequency_cm-1": 430, "symmetry": "B", "area_percent_of_strongest": "<1", "kinetic_energy_and_motion": "O 97%; stretches Bi–O"}, {"frequency_cm-1": 457, "symmetry": "A", "area_percent_of_strongest": 3, "kinetic_energy_and_motion": "O 97%; stretches Bi–O"}, {"frequency_cm-1": 469, "symmetry": "B", "area_percent_of_strongest": 8, "kinetic_energy_and_motion": "O 98%; stretches Bi–O"}, {"frequency_cm-1": 503, "symmetry": "A", "area_percent_of_strongest": 100, "kinetic_energy_and_motion": "O 97%; stretches Bi–O"}, {"frequency_cm-1": 523, "symmetry": "E", "area_percent_of_strongest": 4, "kinetic_energy_and_motion": "O 96%; stretches Bi–O"}, {"frequency_cm-1": 526, "symmetry": "B", "area_percent_of_strongest": 7, "kinetic_energy_and_motion": "O 97%; stretches Bi–O"}], "optical_modes_by_where_symmetry_allows_them": {"Raman": "10B", "Raman and infrared": "9A + 10E"}, "mean_electronic_permittivity": 4.56}, "ground_state": {"method": "r²SCAN", "program": "dft", "energy_above_hull_meV_per_atom": 113, "magnetic_order": "none"}, "notes_on_the_results": {"notes": ["In the vibration at 503 cm⁻¹, with the largest move of an atom taken as 0.1 Å, the first-order changes of length include +0.02 to +0.09 Å for Bi–O (2.10 to 2.43 Å long, and changing most at 2.10) and −0.08 to −0.02 Å for Sr–O (2.54 to 2.83 Å long, and changing most at 2.54).", "For the three strongest lines, the sites with at least 15% of the kinetic energy are: O1 (76%) and O2 (21%) in the A line at 503 cm⁻¹; O2 (66%) and Bi (23%) in the A line at 172 cm⁻¹; Bi (93%) in the B line at 57 cm⁻¹. An element's sites are numbered in the structure's order.", "With a least direct gap of only 2.84 eV in r²SCAN, the Raman strengths are rough, and in our test a gap of 1.2 eV gave ZnO the wrong strongest line. They grow fast as a gap narrows, so any error in the gap shows in them, and a laser of 2.33 eV that is near the real gap, or above it, gives other strengths, by resonance.", "Polar modes are given at their transverse frequencies, with only the Raman area that is scattered within about 15 cm⁻¹ of those. Their longitudinal and oblique waves scatter at other frequencies, up to 567 cm⁻¹, and are left out of the lines, the total and the shares.", "The remaining notes are on the crystal's structure and ground state.", "The crystal's relaxation moved far from the starting structure.", "The crystal lies 113 meV per atom above another structure of this formula, one from the Materials Project in space group C2/m.", "Without spin–orbit coupling, a wide gap in r²SCAN of an oxide of Bi is typically within about 10% of the measured edge of absorption."]}, "run_times": {"this_property": ["r²SCAN DFPT Γ-point phonons, permittivity and Born charges with their ground state (14 atoms, 4×4×4 k-mesh, further k-points of its own for the field's response): 41 s on 16 vCPUs (AMD EPYC).", "r²SCAN DFPT Raman tensors and χ⁽²⁾ with their ground state (14 atoms, 4×4×4 k-mesh, further k-points of its own for the field's response): 61 s on 16 vCPUs (AMD EPYC).", "Together these used 27 vCPU-minutes."]}}